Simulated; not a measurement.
{"formula": "CuSnSbSe3", "space_group": "P2_1/m", "property": "large polarons", "method": {"name": "r²SCAN+rVV10, by Fröhlich's model and Feynman's solution of it, from the band masses, the Born charges and the vibrations at Γ, with the response to a field in r²SCAN", "program": "dft", "known_error": "In our tests on six simple semiconductors and halides, the electrons' coupling lay within 20% of the value that follows from measurements in five (listed by Devreese, arXiv:cond-mat/0004497) and was half of it in CuCl (whose measured phonon we took from memory), and holes, edges of d or f bands and compounds of Pb, Bi or Po weren't tested."}, "notes": ["The values leave out spin–orbit coupling.", "The remaining notes are on the crystal's structure and ground state.", "r²SCAN+rVV10 puts Cu's and Ag's filled d levels too high, so such a compound's gap is typically 0.6 to 1.1 eV too narrow, and can close."], "caution": "Some of these results are doubtful; see the notes after them.", "structure": {"cell": {"a": 8.389, "b": 4.002, "c": 8.897, "beta": 100.42}, "sites": [["Cu", "2e", 0.0664, 0.25, 0.0781], ["Sn", "2e", 0.1856, 0.25, 0.7679], ["Sb", "2e", 0.6731, 0.25, 0.6396], ["Se", "2e", 0.0996, 0.25, 0.362], ["Se", "2e", 0.5833, 0.25, 0.3305], ["Se", "2e", 0.7689, 0.25, 0.986]], "relaxed_in": "r²SCAN+rVV10", "starting_structure": "a calculated one from the Alexandria database"}, "values": {"electron_frohlich_coupling": null, "electron_polaron_binding_meV": null, "electron_polaron_mass_m_e": null, "hole_frohlich_coupling": null, "hole_polaron_binding_meV": null, "hole_polaron_mass_m_e": null, "mean_longitudinal_polar_phonon_meV": null}, "ground_state": {"method": "r²SCAN+rVV10", "program": "dft", "energy_above_hull_meV_per_atom": 76, "magnetic_order": "none"}, "notes_on_the_results": {"notes": ["A vibration at Γ is imaginary, at 25i cm⁻¹, so the crystal would distort. That vibration's kinetic energy is 78% Sn and 20% Sb. The model can't be solved with that vibration. ε∞, which doesn't depend on the vibrations, is 23.42."]}, "run_times": {"this_property": ["r²SCAN+rVV10 finite-difference Γ-point phonons with their ground state, 2 runs (12 atoms): 4.6 min (150 k-points) and 16 min (528 k-points) on 16 vCPUs (Intel Xeon).", "r²SCAN DFPT permittivity and Born charges with their ground state (12 atoms, 150 k-points, 312-point k-mesh for the density and further k-points of its own for the field's response): 3.9 min on 16 vCPUs (Intel Xeon).", "r²SCAN+rVV10 single point with band energies, 4 runs (12 atoms, 80 k-points): from 11 s (bands at 30 k-points) to 34 s (bands at 393 k-points) on 16 vCPUs (Intel Xeon), summing to 92 s.", "r²SCAN+rVV10 single point with band energies, 4 runs (12 atoms, 80 k-points): from 8 s (bands at 1 k-point) to 13 s (bands at 9 k-points) on 4 vCPUs (AMD EPYC), summing to 40 s.", "Together these used 7.1 vCPU-hours."]}}